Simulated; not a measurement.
{"formula": "Ca2MnF6", "space_group": "P4_2/mnm", "property": "relaxed structure and formation energy", "method": {"name": "r²SCAN+U (U = 1.7 eV on Mn)", "program": "dft", "known_error": "On oxides and halides with a U in our tests, it missed measured formation enthalpies by 0.03 eV per atom and volumes by 1% on average. Its competing phases and elements may have used any of our builds. Put on one zero, their energies agreed within 0.13 meV per atom in nine of ten, but about one magnetic run in fifty ended in another state."}, "notes": ["A learned potential took the relaxation's first steps, and DFT finished it. No distortion of lower symmetry was looked for, except any that an order of spins or orbitals brings, so the crystal may be unstable against one.", "The hull is built from a list of measured and predicted phases of these elements, in the same method. Most of those were relaxed by a learned potential and then loosely by DFT, which in a few left the potential's cell as it was.", "The energies of the metals with a U, and of O₂, F₂ and Cl₂, each have a shift that is fitted to measured formation enthalpies.", "In our tests on fluorides of Cr and Co, the method favoured the metal's higher valence by about 0.2 eV per metal atom, which bears on the energy above the hull.", "A label such as F1 counts that element's sites, in the structure's order.", "The formation energy is relative to fcc Ca, Mn's fitted energy and F₂'s fitted energy.", "Our list of phases has no other structure of this formula, so none was compared.", "In our tests on five chlorides and bromides, the gap in r²SCAN with a U was up to 1.5 eV too narrow. We have tested no fluoride, whose gap may be several eV too narrow.", "r²SCAN+U can choose the wrong magnetic order, or give one to a crystal that really has none."], "caution": "Some of these results are doubtful; see the notes after them.", "structure": {"cell": {"a": 5.075, "c": 10.419}, "sites": [["Ca", "4e", 0, 0, 0.3339], ["Mn", "2a", 0, 0, 0], ["F", "4f", 0.2961, 0.2961, 0], ["F", "8j", 0.3113, 0.3113, 0.3405]], "relaxed_in": "r²SCAN+U (U = 1.7 eV on Mn)", "before_relaxation": {"source": "a calculated one from the Alexandria database", "space_group": "P4_2/mnm", "cell": {"a": 5.143, "c": 10.52}, "sites": [["Ca", "4e", 0, 0, 0.3337], ["Mn", "2a", 0, 0, 0], ["F", "4f", 0.2958, 0.2958, 0], ["F", "8j", 0.3108, 0.3108, 0.3401]]}}, "values": {"formation_energy_eV_per_atom": -3.763, "energy_above_hull_meV_per_atom": 60, "band_gap_eV": 4.26, "gap_is_direct": false, "least_direct_gap_eV": 4.44, "density_g_per_cm3": 3.08, "volume_Å3_per_atom": 14.91, "magnetic_order": "ferromagnetic", "kind_of_order_is_decided_in_this_method": false, "net_moment_μB_per_formula_unit": 5.0, "dimensions_of_bonding": 3, "is_polar": false, "nearest_neighbours_Å": {"Mn–F": 2.13, "Ca–F": 2.24}, "neighbours": {"Ca": "6 F (2 at 2.24 and 4 at 2.27 Å) [CaF₆ octahedron, angles 73 to 103°]", "Mn": "6 F (2 at 2.13 and 4 at 2.14 Å) [MnF₆ octahedron, angles 78 to 102°]", "F1": "1 Mn at 2.13 Å and 2 Ca at 2.27 Å", "F2": "1 Mn at 2.14 Å and 2 Ca at 2.24 and 2.27 Å"}, "shortest_distances_of_other_pairs_Å": {"Ca–Ca": 3.46, "Ca–Mn": 3.48}, "lowest_mixture_of_other_formulas": [{"formula": "CaF2", "space_group": "Fm-3m", "share_of_atoms": 0.667, "formation_energy_eV_per_atom": -4.259, "structure_is_from": "the Materials Project"}, {"formula": "MnF2", "space_group": "P4_2/mnm", "share_of_atoms": 0.333, "formation_energy_eV_per_atom": -2.953, "structure_is_from": "the Materials Project"}], "energy_above_that_mixture_meV_per_atom": 60}, "notes_on_the_results": {"notes": ["The lowest orders that were compared lie within 1 meV per magnetic atom of each other, so in this method the crystal would order only below about 10 K, if at all, unless other pairs of spins couple more strongly.", "Through its 6 F, Ca shares edges with 1 Ca and 1 Mn, and corners with 4 Ca (Ca–F–Ca 125°) and 4 Mn. Through its 6 F, Mn shares edges with 2 Ca, and corners with 8 Ca.", "The relaxed crystal is itself among the listed phases, one from Alexandria.", "The magnetic order is undecided, since the lowest states are too close to rank with confidence.", "The gap depends on the order: in r²SCAN+U and on the same k-points, another state, with opposed spins and no net moment, has a gap that is 0.24 eV wider.", "Occupations of the d shells' natural orbitals, out of 1 for each spin, with U = 1.7 eV on Mn: Mn, majority 1.00 × 4, 0.99 and minority 0.07, 0.06, 0.02 × 3.", "The band gap is indirect, from R to Γ. Both edges of the gap belong to the majority spin. The least direct gap within one spin lies at Γ."]}, "run_times": {"relaxation_and_ground_state": ["The learned potential PET-OMat, first guess at the structure, which DFT may not use (18 atoms): 9 s on 4 vCPUs (AMD EPYC).", "r²SCAN+U single point, 6 runs (18 atoms, spin-polarised): from 11 s (75 k-points) to 75 s (144 k-points) on 4 vCPUs, summing to 2.5 min.", "r²SCAN+U single point, 4 runs (36 atoms, spin-polarised): from 14 s (32 k-points, light settings) to 40 s (72 k-points) on 16 vCPUs (AMD EPYC), summing to 86 s.", "r²SCAN+U relaxation (18 atoms, 75 k-points, spin-polarised, 5 steps): 42 s on 4 vCPUs (Intel Xeon Platinum 8375C).", "r²SCAN+U single point with band energies (18 atoms, 144 k-points, bands at 43 k-points, spin-polarised): 39 s on 4 vCPUs (Intel Xeon 6975P-C).", "r²SCAN+U single point with band energies (18 atoms, 144 k-points, bands at 15 k-points, spin-polarised): 9 s on 16 vCPUs (AMD EPYC).", "Together these used 41 vCPU-minutes."]}}